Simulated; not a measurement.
{"formula": "EuCu2Sn2", "space_group": "C2/m", "property": "altermagnetism and spin splitting", "method": {"name": "r²SCAN", "program": "dft", "known_error": "Its classing of a given order agreed with a second analysis for all 137 antiferromagnets in our tests, so it is as sure as the calculated order and structure."}, "notes": ["The values leave out spin–orbit coupling.", "The remaining notes are on the crystal's structure and ground state.", "r²SCAN puts Eu's filled 4f levels too high, which narrows the gap of a compound of divalent Eu or closes it, and its volume can be 5% too small.", "r²SCAN can choose the wrong magnetic order in a metal."], "caution": "The crystal's structure or ground state is in some doubt; see the notes after the results.", "structure": {"cell": {"a": 11.139, "b": 4.3, "c": 4.76, "beta": 109.25}, "sites": [["Eu", "2a", 0, 0, 0], ["Cu", "4i", 0.2567, 0, 0.8559], ["Sn", "4i", 0.3587, 0, 0.4302]], "relaxed_in": "r²SCAN", "starting_structure": "a calculated one from the Materials Project"}, "values": {"is_altermagnet": false, "largest_spin_moment_within_a_sphere_μB": 6.8}, "ground_state": {"method": "r²SCAN", "program": "dft", "energy_above_hull_meV_per_atom": 0, "magnetic_order": "antiferromagnetic"}, "notes_on_the_results": {"notes": ["In the calculated order, spins are parallel out to 4.30 Å, and opposed in all of the Eu–Eu pairs at 4.76 Å and in none at 5.97 Å. The real crystal's pattern can be another.", "It isn't an altermagnet, since a translation takes one spin's atoms to the other's, which makes the two spins' bands the same at every k-point. None of the orders that were searched is one.", "The remaining notes are on the crystal's structure and ground state.", "Learned potentials relaxed some other structures of this formula and put them higher, and DFT didn't calculate them, so one may still be lower.", "Spin–orbit coupling takes the ground state's density of states at the Fermi level from 0.60 to 0.81 per eV per atom. So large a change may come from a sharp peak, and is then unreliable."]}}